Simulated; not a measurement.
{"formula": "WAl4", "space_group": "Cm", "property": "relaxed structure and ground state", "method": {"name": "PBE", "program": "VASP 6.6.1", "in_general": "The crystal is relaxed with density functional theory in VASP, a plane-wave PAW code, using PBE, a GGA functional, with spin. DFT starts from a learned potential's guess (PET-MAD or PET-OMat) where that lies near the starting structure, and from the starting structure too where the guess goes far. A few collinear magnetic orders are tried wherever a moment survives, and the relaxation keeps the starting symmetry unless such an order lowers it. All this is at 0 K, for perfectly ordered crystals, without zero-point energy, spin–orbit coupling, a Hubbard U or long-range dispersion forces. VASP gives the energies, forces and stresses, and our own optimiser moves the atoms and the cell, with the stress corrected for the finite cutoff."}, "structure": {"cell": {"a": 5.279, "b": 17.816, "c": 5.242, "beta": 100.03}, "sites": [["W", "2a", 0, 0, 0], ["W", "4b", 0.1615, 0.3633, 0.6626], ["Al", "2a", 0.4863, 0, 0.8407], ["Al", "2a", 0.8447, 0, 0.4804], ["Al", "4b", 0.1765, 0.1184, 0.7774], ["Al", "4b", 0.3062, 0.2352, 0.4106], ["Al", "4b", 0.3102, 0.3764, 0.1861], ["Al", "4b", 0.3321, 0.0771, 0.3054], ["Al", "4b", 0.4676, 0.25, 0.9211]], "relaxed_in": "PBE", "starting_structure": "a calculated one from the Materials Project", "before_relaxation": {"space_group": "Cm", "cell": {"a": 5.238, "b": 17.684, "c": 5.199, "beta": 99.7}, "sites": [["W", "2a", 0, 0, 0], ["W", "4b", 0.1607, 0.3634, 0.6632], ["Al", "2a", 0.486, 0, 0.8409], ["Al", "2a", 0.8436, 0, 0.4792], ["Al", "4b", 0.1753, 0.1183, 0.7773], ["Al", "4b", 0.2987, 0.2342, 0.4128], ["Al", "4b", 0.3148, 0.3754, 0.1868], ["Al", "4b", 0.3345, 0.077, 0.3039], ["Al", "4b", 0.4672, 0.2497, 0.9216]]}}, "values": {"volume_Å3_per_atom": 16.18, "density_g_per_cm3": 5.99, "formation_energy_eV_per_atom": -0.149, "band_gap_eV": 0.0, "magnetic_order": "none"}, "notes_on_the_results": {"notes": ["Relaxed WAl₄: space group Cm, 15 atoms in the primitive cell, 16.18 Å³ per atom, 5.99 g/cm³", "Neighbours: W1 has 10 Al at 2.56 to 2.83 Å and 2 W at 3.34 Å. W2 has 11 Al at 2.55 to 2.85 Å and 1 W at 3.34 Å. Al1 and Al2 have 9 Al at 2.65 to 3.19 Å and 4 W at 2.69 to 2.85 Å. Al3 has 8 Al at 2.65 to 3.13 Å and 3 W (1 at 2.66, 1 at 2.70 and 1 at 2.75 Å). Al4 has 8 Al at 2.68 to 2.99 Å and 2 W at 2.74 and 2.81 Å. Al5 has 3 W (1 at 2.67, 1 at 2.73 and 1 at 2.76 Å) and 8 Al at 2.68 to 3.16 Å. Al6 has 2 W at 2.55 and 2.56 Å and 10 Al at 2.75 to 3.19 Å [distorted icosahedron]. Al7 has 9 Al at 2.64 to 3.07 Å and 2 W at 2.73 and 2.79 Å.", "Formation energy: −0.149 eV per atom, from bcc W (space group Im-3m) and fcc Al (space group Fm-3m).", "Magnetism: no moments survive from a start with parallel spins.", "Band gap (PBE): none, so it is a metal. The density of states at the Fermi level, averaged over about 0.1 eV, is 0.38 per eV per atom."]}, "run_times": {"this_calculation": ["VASP, PBE single point, 2 runs (15 atoms): 52 s (224 k-points) and 3.1 min (20 k-points, spin-polarised, light settings) on 32 vCPUs.", "The learned potential PET-OMat, finite-difference Hessian to precondition DFT's relaxation (15 atoms): 15 s on 4 vCPUs (AMD EPYC).", "VASP, PBE relaxation (15 atoms, 108 k-points, 5 steps): 92 s on 32 vCPUs (AMD EPYC).", "VASP, PBE single point with band energies (15 atoms, 224 k-points, bands at 172 k-points): 1.8 min on 32 vCPUs (AMD EPYC).", "Together these used 3.9 vCPU-hours."]}}